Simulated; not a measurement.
{"formula": "Mg2SnO4", "space_group": "Fd-3m", "property": "orbital make-up of the electronic states", "method": {"name": "r²SCAN, with Löwdin's projections of the states", "program": "our DFT code", "known_error": "In our tests on 61 crystals, our DFT code and VASP agreed within 0.05 eV on a centre and 1 point on a share nine times in ten, but another choice of orbitals often changes a share by 10 to 60% of itself, and typically moves a centre by 0.1 eV, or by 0.3 for an early metal's d and 0.7 for a metal's p."}, "notes": ["Our DFT code projects the states on free atoms' orbitals, made orthogonal by Löwdin's method, and our own script averages over energy, so counts and shares are approximate.", "A shell's centre is the mean energy of the middle 80% of its filled states, over all its element's atoms, and its marks are the means around their 10% and 90% points. Its count includes its share of the bonds, so a formally empty shell has one too.", "What a shell has below the lowest energy that is counted, as in the 2s bands of N, O and F, is left out, so its count can be short.", "Energies are from the valence-band top, and states are counted down to −12 eV, or −17 for Sn 5s. A shell may have gaps between its marks, so its centre is a mean and needn't be a level. Weight in a distant band can pull a mark far out, and the centre too.", "The shares of the highest filled and the lowest empty state are means over any states that are degenerate with them. Those within 0.3 eV can differ, since a flatter band nearby can outweigh that state.", "These states are calculated without spin–orbit coupling, which would split Sn 5p.", "The remaining notes are on the crystal's structure and ground state.", "The gap in r²SCAN is typically 20 to 30% too narrow, by our tests."], "caution": "Some of these results are doubtful; see the notes after them.", "structure": {"origin_choice": 2, "cell": {"a": 8.572}, "sites": [["Mg", "16c", 0, 0, 0], ["Sn", "8b", 0.375, 0.375, 0.375], ["O", "32e", 0.2424, 0.2424, 0.2424]], "relaxed_in": "r²SCAN", "starting_structure": "a calculated one from the Alexandria database"}, "values": {"filled_shells": {"Sn 5s": {"electrons_per_atom": 0.7, "centre_eV": -5.77, "lower_mark_eV": -6.4, "upper_mark_eV": -4.7}, "Sn 5p": {"electrons_per_atom": 1.0, "centre_eV": -3.15, "lower_mark_eV": -4.1, "upper_mark_eV": -1.8}, "O 2p": {"electrons_per_atom": 5.3, "centre_eV": -1.74, "lower_mark_eV": -4.2, "upper_mark_eV": -0.4}}, "shares_within_0.3_eV_of_the_valence_band_top_percent": {"O 2p": 98, "the rest": 2}, "shares_within_0.3_eV_of_the_conduction_band_bottom_percent": {"Sn 5s": 34, "O 2p": 21, "the rest": 45}, "shares_of_the_highest_filled_state_percent": {"O 2p": 98, "the rest": 2}, "shares_of_the_lowest_empty_state_percent": {"Sn 5s": 34, "O 2p": 17, "the rest": 49}}, "ground_state": {"method": "r²SCAN", "program": "our DFT code", "energy_above_hull_meV_per_atom": 37, "magnetic_order": "none"}, "notes_on_the_results": {"notes": ["The rest of the states lies in shells that aren't named, such as most elements' outer s, or in no orbital, as between the atoms. At the conduction-band bottom it is so large that the named shells are a poor description. Most metals' empty p shells aren't projected on, so their neighbours' counts and shares take in part of that weight.", "The remaining notes are on the crystal's structure and ground state.", "The crystal lies 37 meV per atom above another structure of this formula, one from Alexandria in space group P4_122."]}, "run_times": {"this_property": ["Our DFT code, r²SCAN single point with density of states (14 atoms, 5×5×5 k-mesh, 11×11×11 k-mesh for the density of states): 7 s on 16 vCPUs (AMD EPYC)."]}}